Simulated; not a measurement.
{"formula": "CoPSe", "space_group": "Pca2_1", "property": "refractive index and optical absorption", "method": {"name": "r²SCAN by independent particles, moved to HSE06's gap, without excitons, local fields, phonons or spin–orbit coupling", "program": "dft", "known_error": "In our tests on 54 crystals with direct gaps over 1.2 eV, it missed the refractive index measured below the gap by 3% on average, while Abbe numbers were about a quarter too high, and absorption near the edge was often only half the measured."}, "notes": ["The onsets share the error of HSE06's gap. In our tests on eight compounds of Cr, Fe, Co or Ni without moments, HSE06's gap was always wider than the measured one, by 0.5 to 2.3 eV, about as much as it lay above plain r²SCAN's.", "Coordinates of k are in the reciprocal axes of the conventional cell."], "caution": "Some of these results are doubtful; see the notes after them.", "structure": {"cell": {"a": 5.578, "b": 5.615, "c": 5.566}, "sites": [["Co", "4a", 0.0127, 0.2337, 0], ["P", "4a", 0.12, 0.1228, 0.3755], ["Se", "4a", 0.1176, 0.6371, 0.1126]], "relaxed_in": "r²SCAN", "starting_structure": "a calculated one from the Alexandria database"}, "values": {"refractive_index_at_long_wavelengths": 4.01, "electronic_permittivity": 16.1, "refractive_index_at_589_nm": 5.11, "refractive_index_at_589_nm_by_polarisation": {"along a": 5.09, "along b": 5.26, "along c": 4.99}, "birefringence_at_long_wavelengths": 0.065, "birefringence_at_589_nm": 0.265, "abbe_number": null, "onset_of_direct_absorption_at_1_per_μm_eV": 2.16, "onset_above_band_gap_eV": 0.45, "onset_of_direct_absorption_at_10_per_μm_eV": 2.29, "direct_absorption_at_589_nm_per_μm": 0, "efficiency_of_an_ideal_solar_cell_0.5_μm_thick_by_direct_absorption_percent": 14.7}, "ground_state": {"method": "r²SCAN", "program": "dft", "energy_above_hull_meV_per_atom": 22, "magnetic_order": "none"}, "notes_on_the_results": {"notes": ["Every transition is moved up by 0.65 eV, which makes the least direct gap 2.11 eV, as in HSE06. The band gap in HSE06 is 1.71 eV, and without phonons nothing is absorbed between the two.", "The transition across r²SCAN's least direct gap, at a point near k = (0, 0.26, 0), is weak: its Kane energy 2|p|²/m is 0.02 eV, as a mean over polarisations (0.05 along a, 0.00 along b and 0.00 along c). The first transition at that point whose mean Kane energy is 1 eV or more lies 1.81 eV higher.", "The polarisations' onsets lie close together: their spread, from where one reaches 1 per μm to where all do, is 0.06 eV.", "Up to 9 eV, the mean ε₂, smoothed by 0.1 eV, has a peak of 28 at 3.1 eV.", "The mean index rises by 1.2487 from 656 to 486 nm, for an Abbe number of 3.3, which doesn't count, since the crystal absorbs at or near those wavelengths.", "Sunlight (AM1.5G) offers 22.2 mA/cm² above the band gap of 1.71 eV, of which a film 500 nm thick on a mirror, with no reflection at its front, absorbs 11.4 by direct transitions. With only the radiative loss of a perfect absorber with that gap, a film's efficiency would be 14.7%. With so indirect a gap a real film also absorbs with a phonon's help, as silicon does, and could be far more efficient.", "If this gap lies between the filled and the empty d levels of Co, HSE06 may overstate it, since in pyrite it sets such levels over 1 eV farther apart than GW does (Zhang and Jiang, 2021, Front. Chem. 9, 747972). The onsets would then be too high, and the index too low.", "The remaining notes are on the crystal's structure and ground state.", "The crystal lies 22 meV per atom above another structure of this formula, one from the Materials Project in space group Pbca.", "At its size, the gap in r²SCAN is typically 20 to 40% too narrow, by our tests, and can be under half the real one."]}, "run_times": {"this_property": ["HSE06 single point with band energies (12 atoms, 5×5×5 k-mesh, bands at 15 k-points): 58 s on 16 vCPUs (AMD EPYC).", "r²SCAN single point with independent-particle optics (12 atoms, 96 k-points, 48-point k-mesh for the optics, 134 bands, k·p interpolation between the k-points): 62 s on 4 vCPUs (AMD EPYC).", "r²SCAN single point with independent-particle optics (12 atoms, 96 k-points, 1 k-point for the optics, 37 empty bands): 30 s on 4 vCPUs (AMD EPYC).", "Together these used 22 vCPU-minutes."]}}